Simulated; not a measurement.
{"material": "bilayer GeSe", "family": "bilayers of layered halides, oxides and other crystals", "design": {"layer": "GeSe"}, "joint": "bilayer GeSe", "method": "Two layers in vacuum, at 0 K, with their atoms and lattice relaxed in r²SCAN+rVV10 (PAW, 500 eV, and 700 eV for the lattice). They are also pressed up to 1.2 Å closer and relaxed again, and the lower minimum is kept. Stiffnesses are those between the layers' centres of mass, with each plane of atoms free to move as a whole, and that for shear is the mean of two directions. The parted layers keep the joint's lattice. Where a crystal has two unlike gaps that alternate, only one is calculated. Band gaps are found on a k-mesh, where any spin–orbit shift is r²SCAN's, and any shift to HSE06 is interpolated from a mesh that may be coarser. Energies and forces have no spin–orbit coupling or dipole correction. No other stacking, magnetic order or charge-density wave is sought.", "check_against_measurements": {"summary": "The gap was compared with those of 43 bulk crystals (Crystallography Open Database), 36 of them with halogens outermost. On the 40 that gave a value it was 0.02 Å too wide on average, and 0.11 Å off in a change between two of them, against 1.0 Å for predicting none. Only three had gaps under 2 Å, which came out about 0.16 Å too narrow, and without them the error is 0.09 Å against 0.46. All but one had at most 8 atoms in a layer's cell, as only half of the list does. The comparison leaves out hydroxides, which are unchecked, and five layers with pnictogens outermost that had been compared earlier, one of which was 1.1 Å wider than its bulk crystal. The stiffnesses were compared with 13 crystals' each, nearly all from a bulk crystal's elastic constants or vibrations, which needn't be a bilayer's. A change in the shear stiffness was off by a factor of 2.3, against 2.7 for predicting none, and one in the normal stiffness by a factor of 2.6, which is no better than predicting none. Without that same pnictogen the factors are 1.5 and 1.9. The work of separation is unchecked.", "properties": {"gap between the layers": {"bar": "met", "least_change_taken_as_resolved": "0.35 Å"}}, "failed": {"normal stiffness": "an error in a change of 0.96 in the logarithm, against a bar of 0.25 and 0.88 for predicting no change"}}, "start": "The layers began as they lie in a measured crystal, of space group 62 (the Crystallography Open Database's entry 1528768; Okazaki, Journal of the Physical Society of Japan 13, 1151, 1958). Their gap began at 2.61 Å. Once relaxed, they were pressed 1.2 Å closer and relaxed again, which led to the same energy, within 0.002 J/m².", "spins": "The calculation has no spin polarisation.", "k_mesh": [14, 12], "values": {"normal_stiffness_GPa_per_nm": 84.4, "breathing_mode_per_cm": 39.8, "breathing_mode_share_of_rigid_motion": 0.96, "shear_stiffness_GPa_per_nm": 29.2, "shear_modes_per_cm": [23.4, 24.2], "gap_between_outermost_nuclei_angstrom": 2.791, "nearest_atoms": "Se–Ge", "nearest_distance_angstrom": 3.52, "work_of_separation_J_per_m2": 0.453, "rigid_pull_angstrom_and_J_per_m2": [[-0.36, 0.0844], [-0.18, 0.0179], [0.0, 0.0], [0.18, 0.0129], [0.36, 0.0437], [0.54, 0.0835], [0.72, 0.1262], [0.9, 0.1683], [1.08, 0.2074]], "one_layer_as_it_lies_in_the_joint": {"method": "HSE06 plus r²SCAN's spin–orbit shift", "band_gap_eV": 2.03}, "bilayer": {"method": "HSE06 plus r²SCAN's spin–orbit shift", "band_gap_eV": 1.79}}, "structure_before_relaxing": {"lattice_angstrom": [[3.82, 0.0, 0.0], [0.0, 4.38, 0.0], [0.0, 0.0, 22.68]], "symbols": ["Ge", "Se", "Se", "Ge", "Ge", "Se", "Se", "Ge"], "positions_angstrom": [[2.865, 3.916, 7.251], [0.955, 2.203, 7.542], [2.865, 0.013, 9.743], [0.955, 1.726, 10.034], [0.955, 0.464, 15.429], [2.865, 2.177, 15.138], [0.955, 4.367, 12.937], [2.865, 2.654, 12.646]], "layer": [0, 0, 0, 0, 1, 1, 1, 1]}, "structure": {"lattice_angstrom": [[3.7837, 0.0, 0.0], [0.0, 4.5863, 0.0], [0.0, 0.0, 22.68]], "symbols": ["Ge", "Se", "Se", "Ge", "Ge", "Se", "Se", "Ge"], "positions_angstrom": [[2.838, 4.081, 7.268], [0.946, 2.366, 7.464], [2.838, 0.064, 9.73], [0.946, 1.777, 9.945], [0.946, 0.506, 15.412], [2.838, 2.22, 15.216], [0.946, 4.523, 12.95], [2.838, 2.81, 12.735]], "layer": [0, 0, 0, 0, 1, 1, 1, 1]}, "run_times": ["r²SCAN+rVV10 relaxation of the lattice in the DFT code, 2 runs (8 atoms): 64 to 179 s each on 16 vCPUs (AMD EPYC).", "r²SCAN+rVV10 relaxation (8 atoms): 10 s on 16 vCPUs (AMD EPYC).", "r²SCAN+rVV10 relaxation, 2 runs (4 atoms): 144 to 146 s each on 4 vCPUs (AMD EPYC).", "r²SCAN+rVV10 single points, 6 runs (8 atoms): 77 to 356 s each on 16 vCPUs (AMD EPYC, Intel Xeon).", "r²SCAN+rVV10 band edges, 4 runs (4 to 8 atoms): 4 to 8 s each on 16 vCPUs (AMD EPYC).", "r²SCAN spin–orbit band edges, 2 runs (4 to 8 atoms): 57 to 61 s each on 16 vCPUs (AMD EPYC, Intel Xeon).", "HSE06 band edges, 2 runs (4 to 8 atoms): 38 to 66 s each on 16 vCPUs (AMD EPYC)."]}